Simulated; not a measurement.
{"formula": "C10H6Cl2N2S2", "space_group": "P-1", "property": "band gap", "method": {"name": "HSE06, without phonons or spin–orbit coupling, but for the values that name the coupling", "program": "dft", "known_error": ""}, "notes": ["Coordinates of k are in the reciprocal axes of the conventional cell."], "values": {"band_gap_eV": 3.19, "gap_type": "indirect", "valence_top_at": "zone-boundary point k = (0.5, 0, 0)", "conduction_bottom_at": "zone-boundary point k = (0, 0, 0.5)", "least_direct_gap_eV": 3.24, "least_direct_gap_at": "zone-boundary point k = (0, 0, 0.5)", "band_gap_with_spin_orbit_eV": 3.19}, "structure": {"cell": {"a": 6.175, "b": 7.241, "c": 12.354, "alpha": 92.78, "beta": 99.25, "gamma": 99.7}, "sites": [["C", "2i", 0.0782, 0.4712, 0.1072], ["C", "2i", 0.0962, 0.0689, 0.914], ["C", "2i", 0.1211, 0.9001, 0.2652], ["C", "2i", 0.1394, 0.9903, 0.0989], ["C", "2i", 0.1546, 0.5721, 0.9358], ["C", "2i", 0.1672, 0.6541, 0.7671], ["C", "2i", 0.197, 0.8689, 0.3816], ["C", "2i", 0.2348, 0.5432, 0.0445], ["C", "2i", 0.2373, 0.0624, 0.0122], ["C", "2i", 0.2645, 0.7201, 0.671], ["H", "2i", 0.0721, 0.7763, 0.4159], ["H", "2i", 0.1572, 0.7966, 0.6188], ["H", "2i", 0.3541, 0.8174, 0.3919], ["H", "2i", 0.4117, 0.5735, 0.0772], ["H", "2i", 0.4151, 0.1142, 0.0249], ["H", "2i", 0.4296, 0.8046, 0.6981], ["N", "2i", 0.2552, 0.9688, 0.2008], ["N", "2i", 0.2865, 0.6417, 0.8621], ["S", "2i", 0.1214, 0.4175, 0.2429], ["S", "2i", 0.1631, 0.1464, 0.7912], ["Cl", "2i", 0.2535, 0.092, 0.4643], ["Cl", "2i", 0.2995, 0.5211, 0.5841]], "relaxed_in": "r²SCAN+rVV10", "starting_structure": "a measured one from the Crystallography Open Database"}, "ground_state": {"method": "r²SCAN+rVV10", "program": "dft", "energy_above_hull_meV_per_atom": 277, "band_gap_eV": 2.53, "magnetic_order": "none"}, "notes_on_the_results": {"notes": ["Spin–orbit coupling doesn't change the gap in r²SCAN on this structure, and so is taken not to change HSE06's."]}, "run_times": {"this_property": ["HSE06 single point with band energies (44 atoms, 24 k-points, bands at 5 k-points): 25 s on 32 vCPUs (AMD EPYC).", "r²SCAN single point, 2 runs (44 atoms): 7 s (24 k-points) and 14 s (80 k-points) on 16 vCPUs (AMD EPYC).", "r²SCAN single point with band energies, 2 runs (44 atoms, 24 k-points): 9 s (bands at 29 k-points) and 20 s (bands at 81 k-points) on 16 vCPUs (AMD EPYC).", "r²SCAN+SOC single point with band energies (44 atoms, 24 k-points, with a search for the band edges over many further k-points): 22 s on 16 vCPUs (Intel Xeon).", "Together these used 33 vCPU-minutes.", "Of these, the runs added for a study of the band edges with spin–orbit coupling (methods run: r²SCAN, r²SCAN+SOC) used 19 vCPU-minutes.", "A calculation may also rest on runs that weren't added for it."]}}